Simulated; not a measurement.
{"formula": "NaFe3(SO4)2(OH)6", "space_group": "C2", "property": "electric field gradients and quadrupole couplings", "method": {"name": "r²SCAN+U (U = 2.5 eV on Fe)", "program": "dft", "known_error": "In our tests on 74 crystals, none a known magnet or with a U, 83 quadrupole couplings lay typically 10% from the measured ones, but small ones can be far off, and in four salts with nearly degenerate d orbitals Fe's Mössbauer splittings were mostly 1.6 to 3 times too large."}, "notes": ["The gradients are for atoms at rest. Vzz is the tensor's principal value of largest size. A coupling is the size of eQVzz/h, for the isotope's tabulated quadrupole moment Q (Stone, IAEA, INDC(NDS)-0833, 2021). A site's number counts its element's sites in the structure's order.", "The gradients are those of the magnetic state, whose order, uneven filling of the orbitals or slight distortion can give a site a gradient or an asymmetry that the structure's symmetry forbids. Where it makes a site's atoms differ, the largest is given. An NQR line leaves out the hyperfine field of that order, which would split it.", "Our tests had no ²H. Where water or a CH₃, NH₃ or NH₄ group turns, a measured coupling is an average, and can be far smaller.", "The remaining notes are on the crystal's structure and ground state.", "In our tests on oxides, the gap in r²SCAN with a U missed measured ones by 0.5 eV on average, and was about as often too wide as too narrow.", "r²SCAN+U can choose the wrong magnetic order, or give one to a crystal that really has none."], "caution": "Some of these results are doubtful; see the notes after them.", "structure": {"cell": {"a": 11.782, "b": 7.344, "c": 6.936, "beta": 121.2}, "sites": [["Na", "2a", 0, 0, 0], ["Fe", "2b", 0, 0.9816, 0.5], ["Fe", "4c", 0.249, 0.7327, 0.9998], ["H", "4c", 0.012, 0.6884, 0.6936], ["H", "4c", 0.0125, 0.2785, 0.692], ["H", "4c", 0.193, 0.4828, 0.7183], ["S", "4c", 0.1869, 0.4824, 0.3141], ["O", "4c", 0.069, 0.1708, 0.7434], ["O", "4c", 0.07, 0.7948, 0.7421], ["O", "4c", 0.098, 0.4832, 0.4037], ["O", "4c", 0.1613, 0.317, 0.1744], ["O", "4c", 0.1615, 0.6475, 0.1742], ["O", "4c", 0.1734, 0.9822, 0.4955], ["O", "4c", 0.2426, 0.483, 0.8827]], "relaxed_in": "r²SCAN+U (U = 2.5 eV on Fe)", "starting_structure": "a measured one from the Crystallography Open Database"}, "values": {"sites": {"Na": {"Vzz_1e21_V_per_m2": -0.7, "asymmetry": 0.03, "Vzz_axis": "at 33° to its shortest bond (to O)", "isotope": "23Na", "quadrupole_coupling_size_MHz": 1.75, "highest_NQR_line_MHz": 0.876}, "Fe1": {"Vzz_1e21_V_per_m2": 5.75, "asymmetry": 0.13}, "Fe2": {"Vzz_1e21_V_per_m2": 5.93, "asymmetry": 0.14}, "H1": {"Vzz_1e21_V_per_m2": 3.7, "asymmetry": 0.07, "isotope": "2H", "quadrupole_coupling_size_MHz": 0.256, "highest_NQR_line_MHz": 0.197}, "H2": {"Vzz_1e21_V_per_m2": 3.75, "asymmetry": 0.06, "isotope": "2H", "quadrupole_coupling_size_MHz": 0.259, "highest_NQR_line_MHz": 0.199}, "H3": {"Vzz_1e21_V_per_m2": 3.71, "asymmetry": 0.07, "isotope": "2H", "quadrupole_coupling_size_MHz": 0.256, "highest_NQR_line_MHz": 0.196}, "S": {"Vzz_1e21_V_per_m2": -1.55, "asymmetry": 0.01, "isotope": "33S", "quadrupole_coupling_size_MHz": 2.59, "highest_NQR_line_MHz": 1.3}, "O1": {"Vzz_1e21_V_per_m2": 9.86, "asymmetry": 0.82, "isotope": "17O", "quadrupole_coupling_size_MHz": 6.1, "highest_NQR_line_MHz": 1.66}, "O2": {"Vzz_1e21_V_per_m2": -9.56, "asymmetry": 0.97, "isotope": "17O", "quadrupole_coupling_size_MHz": 5.92, "highest_NQR_line_MHz": 1.57}, "O3": {"Vzz_1e21_V_per_m2": 13.1, "asymmetry": 0.0, "isotope": "17O", "quadrupole_coupling_size_MHz": 8.11, "highest_NQR_line_MHz": 2.43}, "O4": {"Vzz_1e21_V_per_m2": 13.8, "asymmetry": 0.29, "isotope": "17O", "quadrupole_coupling_size_MHz": 8.52, "highest_NQR_line_MHz": 2.51}, "O5": {"Vzz_1e21_V_per_m2": 13.8, "asymmetry": 0.28, "isotope": "17O", "quadrupole_coupling_size_MHz": 8.54, "highest_NQR_line_MHz": 2.52}, "O6": {"Vzz_1e21_V_per_m2": 13.8, "asymmetry": 0.28, "isotope": "17O", "quadrupole_coupling_size_MHz": 8.53, "highest_NQR_line_MHz": 2.52}, "O7": {"Vzz_1e21_V_per_m2": 9.45, "asymmetry": 0.99, "isotope": "17O", "quadrupole_coupling_size_MHz": 5.85, "highest_NQR_line_MHz": 1.55}}}, "ground_state": {"method": "r²SCAN+U", "program": "dft", "energy_above_hull_meV_per_atom": 0, "magnetic_order": "antiferromagnetic"}, "notes_on_the_results": {"notes": ["Where the asymmetry is near 1, Vzz's sign and axis say little.", "The remaining notes are on the crystal's structure and ground state.", "The crystal's relaxation began in space group R-3m with 26 atoms in the primitive cell, and didn't keep that symmetry.", "In rougher runs, whose k-points may differ, another magnetic order has nearly the lowest one's energy, and a gap in r²SCAN+U that is about 0.3 eV narrower.", "A non-collinear magnetic order, of which none was calculated, is likely to be lower."]}, "run_times": {"this_property": ["r²SCAN+U single point with electric field gradients (52 atoms, 108 k-points, spin-polarised): 2.2 min on 16 vCPUs (AMD EPYC)."]}}